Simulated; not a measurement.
{"formula": "La12Co5Sb", "space_group": "Immm", "property": "magnetic ground state among collinear orders", "method": {"name": "r²SCAN", "program": "dft", "known_error": "On metals of V to Ni other than oxides and halides in our tests, it told rightly whether a magnet has a net moment or is an antiferromagnet in 82 of 96, made strong magnets' net moments 14% too large on average, and gave moments to 13 of 22 that have no magnetic order."}, "notes": ["The values leave out spin–orbit coupling.", "r²SCAN puts the magnetic metals Cr, Fe and Co too low in energy beside many of their compounds, so one that has been made can seem unstable, most of all where that element is among its competing phases."], "structure": {"cell": {"a": 9.739, "b": 10.039, "c": 10.382}, "sites": [["La", "8l", 0, 0.1848, 0.1875], ["La", "8m", 0.3159, 0, 0.3284], ["La", "8n", 0.3152, 0.1758, 0], ["Co", "2a", 0, 0, 0], ["Co", "4g", 0, 0.3584, 0], ["Co", "4j", 0.5, 0, 0.1327], ["Sb", "2c", 0.5, 0.5, 0]], "relaxed_in": "r²SCAN", "starting_structure": "a calculated one from the Alexandria database"}, "values": {"magnetic_order": "none", "kind_of_order_is_decided_in_this_method": true, "net_moment_μB_per_formula_unit": 0.0}, "ground_state": {"method": "r²SCAN", "program": "dft", "energy_above_hull_meV_per_atom": 59}, "notes_on_the_results": {"notes": ["No lower state came from starting with parallel or opposed spins."]}}